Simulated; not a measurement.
{"film": "amorphous In–Zn oxide (In:Zn = 5:1)", "defect": "none", "method": "Plane-wave PAW DFT in VASP 6.6.1, with the potentials In_d, Ga_d_GW, Zn, O and H, at 450 eV, in a periodic amorphous cell of about 72 metal atoms, made self-consistent at the one k-point (¼, ¼, ¼). Each run begins with a rough one in PBEsol, which in a charged cell gives a BRMIX warning, as it starts from neutral atoms. Every run is a single point at a structure that r²SCAN relaxed in our DFT code, in a cell that a learned potential had quenched. r²SCAN and LAK are meta-GGAs, and HSE06 is a screened hybrid. A quadrupole coupling, as NMR sees it, is C_Q = eQV_zz/h, where V_zz is the largest principal value in size of the electric field gradient at the nucleus, with the atoms at rest and no spin. η is that tensor's asymmetry, from 0 to 1, and near 1 the sign of C_Q means little. Q is 2.85783 for ²H, −25.58 for ¹⁷O, 772 for ¹¹⁵In, 107 for ⁷¹Ga and 122 for ⁶⁷Zn, in mb (Pyykkö, Mol. Phys. 116, 1328, 2018), the last good to 8%. The cores are frozen, so their polarisation is left out. Semicore r²SCAN frees the s and p shells under the metals' d shells, with their _sv_GW potentials at 520 eV. In, Ga and Zn count as bonded to O within 2.65, 2.35 and 2.5 Å, and to H within 2.45, 2.2 and 2.25, and H to O within 1.3.", "film's_making": "The film is modelled by 7 cubic, periodic and stoichiometric cells of 174 atoms, with no surface and no hydrogen of their own. A learned potential cooled each from a melt, at 30 K/ps from 1,900 to 700 K, at no pressure. Most compositions were cooled more slowly, but those like this one then tend to crystallise. 1 more of this film's cells was dropped for beginning to crystallise. r²SCAN relaxed the cells to zero pressure, though a cube keeps a shear stress of about 1 GPa, and aged them: it put a vacancy (neutral, and +2) or a proton at each O, or a hydride beside each metal atom, relaxed, undid that and relaxed again, and kept any form that was over 0.04 eV lower with no O–O or metal–metal bond. A wider search can still find lower ones. A sputtered or ALD film isn't made so, and its structure may differ.", "known_errors": "Against PySCF's r²SCAN with all electrons in 11 small molecules, the gradients at In, Ga and Zn were on average 10 to 12% too small with the usual potentials, and 2 to 4% with semicore ones, which free the next s and p shells. With either they were about 4% too small at O, and 3% too large at H. In four cells of amorphous InGaZnO₄, semicore potentials raised In's by 10%, Ga's by 9% and Zn's by 4%. No value here is corrected for that. In five defects' cells with the usual potentials, a cutoff of 600 eV or four k-points moved an element's in r²SCAN by under 1% on average. No larger cell was tried, and no second code has repeated a film.", "lab_check": "Against seven measured couplings of Zn, Ga and O in crystalline oxides and hydroxides, r²SCAN's median miss was 20%, which misses our bar of 15%, LAK's 20% and HSE06's 18%. r²SCAN's were 20 to 26% too small at three Ga, 43% at the one Zn, and up to 17% too large at three O. With semicore potentials, which we tried afterwards, its median miss was 18%. We found none at In or H, or in a film.", "summary_of": "Quadrupole couplings", "density_g/cm³": 6.63, "cells": 7, "the mean size of ¹¹⁵In's C_Q over a cell's atoms, in MHz": {"values": 7, "mean": {"r²SCAN": 203, "LAK": 201, "HSE06": 214, "semicore r²SCAN": 220}, "standard_deviation": {"r²SCAN": 8, "LAK": 8, "HSE06": 8, "semicore r²SCAN": 8}, "least": {"r²SCAN": 188, "LAK": 186, "HSE06": 198, "semicore r²SCAN": 204}, "most": {"r²SCAN": 210, "LAK": 208, "HSE06": 222, "semicore r²SCAN": 227}}, "the mean size of ¹⁷O's C_Q over a cell's atoms, in MHz": {"values": 7, "mean": {"r²SCAN": 2.94, "LAK": 2.74, "HSE06": 3.11, "semicore r²SCAN": 2.93}, "standard_deviation": {"r²SCAN": 0.07, "LAK": 0.07, "HSE06": 0.08, "semicore r²SCAN": 0.07}, "least": {"r²SCAN": 2.85, "LAK": 2.65, "HSE06": 3.01, "semicore r²SCAN": 2.84}, "most": {"r²SCAN": 3.03, "LAK": 2.82, "HSE06": 3.2, "semicore r²SCAN": 3.02}}, "the mean size of ⁶⁷Zn's C_Q over a cell's atoms, in MHz": {"values": 7, "mean": {"r²SCAN": 20.6, "LAK": 21.0, "HSE06": 21.1, "semicore r²SCAN": 21.3}, "standard_deviation": {"r²SCAN": 1.8, "LAK": 1.8, "HSE06": 1.7, "semicore r²SCAN": 1.8}, "least": {"r²SCAN": 18.2, "LAK": 18.5, "HSE06": 18.7, "semicore r²SCAN": 18.9}, "most": {"r²SCAN": 23.3, "LAK": 23.7, "HSE06": 23.9, "semicore r²SCAN": 24.1}}}